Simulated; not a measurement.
{"film": "Ir", "face": "Ir(111)", "precursor": "Ir(EtCp)(CO)2", "co_reactants": ["O2", "H2"], "abbreviations": {"EtCpH": "1-ethylcyclopentadiene, C7H10", "EtCp": "ethylcyclopentadienyl, C7H9"}, "about": "A calculated cycle of thermal atomic layer deposition (ALD), in growth on one face of the film itself, so it says nothing of nucleation on another material. Its values are calculated, and use a measurement only where they say so. The precursor and the process may never have been tried, and volatility wasn't calculated. * marks an adsorbed species, (g) a gas and (s) a solid. Formulas show which atoms are joined, and no multiple bonds.", "caveat": "In rev-vdW-DF2's tests of this slab with Cl, CO and an adatom, a finer k-mesh than the energies' moved an energy of adsorption by up to 0.02 eV (1.0%), a wider cell (where the site was the same) by 0.05 eV (2.3%), and more held layers by 0.06 eV (2.9%), where the percentages are of those energies' mean size.", "series": ["Thermal ALD on Ir(111) with O2 and then H2, in which the metal's precursor changes", "Thermal ALD on Ir(111) from Ir(EtCp)(CO)2, in which the co-reactant changes", "Thermal ALD from Ir(EtCp)(CO)2 and O2 and then H2, in which the film or its face changes"], "conditions": "Ir(EtCp)(CO)2 at 10 Pa for 2 s, then O2 at 100 Pa for 10 s, then H2 at 100 Pa for 10 s, each followed by 5 s in vacuum.", "method": {"slab": "The slab was cut from the crystal at rev-vdW-DF2's lattice (a = 3.859 Å), and is 11.1 Å thick, with its lowest 67% of atoms held.", "dft": "Plane-wave PAW DFT in our DFT code. Each adsorbed fragment and each step was calculated alone on a slab about 11 to 14 Å wide. Learned potentials proposed poses and paths, and rev-vdW-DF2 gave the structures and the adsorbates' harmonic vibrations. r²SCAN+rVV10, optB88-vdW and RPBE are single points on those. optB88-vdW is close kin to rev-vdW-DF2, so their agreement shows little. RPBE has no dispersion, and can leave a molecule unbound on those structures, which acts as a false barrier to its landing, so its kinetics means little for bulky precursors.", "network": "The steps were listed by rule: the loss of each ligand, the scissions of small fragments, chosen transfers of H and of ligands, and the ways to volatile products. A step outside that list may be faster. A metal complex or silane that any of our cycles doses is taken only in the pose in which it lands, even where a step makes it on the face. Some have a form that is lower by 0.2 to about 2 eV, so such a step can be far too slow. A larger ligand breaks down only by the one or two routes that a rough search with the learned potential PET-MAD found easiest, and takes H in one order. That choice matters: for one Ru precursor, adding other cycles' carbon fragments cut the growth 7 to 600 times, and the precursor's own deposition thousands of times.", "rates": "Harmonic transition-state theory, on the adsorbates' own modes less a saddle's lowest, with those under 50 cm⁻¹ raised to that, and ideal gases with their full entropy. There's no tunnelling, and equivalent paths count once. Diffusion and a molecule's landing in its adsorbed state are assumed to have no barrier. An atom joins or leaves a solid, with no barrier, as a bare adatom. On a flat face a lone one usually lies well above the solid, so the last ligand may leave more easily at a real step or island. A metal atom can also do so with one of the face's O, as at a kink, and in a further run with one halogen. Either can give etching, which may or may not be real. Where DFT's layers of a compound film's own elements, or of Al or Zn, gather into islands, atoms also pass straight between those and the solids, which can speed etching as well as growth, though a step's values are a lone adatom's. Other atoms first have to leave theirs.", "simulation": "Our own mean-field rate equations, with 15 sites a nm² and nothing fitted to measurements, ran from the clean face for up to 100 cycles. Residues can go on building up for thousands, so even a growth that isn't marked as still changing may later fall, or stop. By-products never return, one with a metal, Si or B but no C or H leaves no faster than its vapour pressure in that functional allows (where it isn't also a reactant, and the calculated solids and 100 Pa of O2 can make it up; RPBE's is often many powers of ten above the others', and can give false etching), and the face keeps its structure. In a cycle, residues stay on top and block the face, and a solid that their chemical potentials favour is only noted. The precursor was also run by itself, on the steps that all its cycles on this face share, and once more with its metal's carbides, nitrides, oxides and phosphides free to grow and one atomic layer of the film within reach. Any carbon of its own can also become graphite, with no barrier, in a third such run, and in no other. In those three its own O, and its N except on a nitride, are crowded as its other fragments are. No other solid has a surface of its own, so the model can miss the growth of an oxide that ends a real window. The cycles ended sooner only where they repeated exactly, or were very slow to integrate. Any others are marked as still changing if their deposit varied by over 5% plus 0.005 atoms a nm² in the last 30, unless they swing. A swing's mean can depend on the time steps. Bare foreign adatoms that are under 1e-20 a site name no solid, unless the face also holds islands of them, or bare carbon chains.", "crowding": "A fragment's binding weakens as in DFT's layers of it, or of one with the same two or more atoms other than H, and steeply beyond the densest, which a small cell can make too sharp for a large ligand. Any other, and NH3, is raised by the layer's spreading pressure times its van der Waals footprint, and if it's volatile by at most its binding. Any attraction in DFT's layers is left out, unless single atoms gather into islands. A gas with a calculated vapour pressure counts as volatile above 1e-4 Pa, a sharp switch that can itself start or stop the growth. Only this cycle's own layers lend their curves, so another cycle on this face may crowd the same fragment differently. A molecule that may lie on top of the layer takes almost no room, so one that evaporates slowly can pile up past a layer. A metal complex's saddle is raised as its reactants are, and any other by the mean of its two sides. There are no hydrogen bonds between unlike species, so NH3 and H2O are hindered too much. In 5678 of our rev-vdW-DF2 calculations of a fragment or a saddle in a layer of another, made after this rule was chosen, the mean rise was 0.52 eV, and 0.80 eV by this rule, whose mean error was 0.50 eV (77% of the rises' mean size). 40% of those layers were of O, CO, Cl or F, and 75% on pure metals. A full layer can jam, since a step's products need their whole size in it, which can give a false lack of growth. Growth can be very sensitive to those sizes: making one residue 7% smaller cut one cycle's a hundredfold, and giving fragments that differ only in H their own sizes, in place of one, moved some onsets by over 200 K, in several functionals alike. The model also assumes that H crowds only H, that bare metal atoms crowd only each other, that a co-reactant's own O, N, halogen, Si, B, Al or Zn species crowd only each other (but for O beside a halide or oxide precursor), and that all the rest crowd each other. In DFT's layers those groups do crowd each other. The assumption stands in for a real layer's defects and for reactions on top of it, so the groups' amounts can add up to more than a real face holds. One further run has a single group. Where a layer was calculated in two cells, and its lone fragment binds more strongly in the wider one than in the narrower, that gain counts as part of the crowding here, also for the fragments that take its curve, and so isn't in the printed steps."}, "checks_against_measurements": ["This model missed our pass mark against published processes (70% of each outcome right, and temperatures within 50 K, better than guessing their median and 75% in order). So did an earlier version, whose cases guided its changes. It ran at its own doses, on flat faces, and is fitted to no case, but wasn't built blind to any. Growth counted, self-limited or not, at any temperature that the paper tried, unless one foreign solid stayed favoured. The figures are rev-vdW-DF2's. Its new cases are too few for a pass. Of 6 processes that grew the metal, it grew it in 3, but all of those are just old cases with one more dose. In 6 that grew an oxide or a nitride, it grew no metal, but nothing else either. For 7 precursors, its temperatures of decomposition were a mean 219 K from the published ones (42% of the absolute temperature; +162 K with its sign), or 120 K (23%; +40 K) if their carbon can become graphite, against 85 K for guessing their median. Many of the published ones are only upper bounds, and one is disputed. On the old cases, which are no test of the changes, it grew the metal in 19 of the 24 that did (RPBE in 4, and rev-vdW-DF2 in 2 if every adsorbate crowds every other), and wrongly in 3 of the 11 that didn't. It was off by 78 K (16%; +58 K) in 18 lowest reported temperatures of growth, against 47 K for guessing, and by 267 K (50%; +255 K) in 8 of decomposition, or 126 K (24%; +37 K) with graphite, against 86 K. Temperatures outside 50 to 650 °C count as those ends, and without graphite 9 of the 15 precursors didn't decompose below 650 °C. Most of the processes that grew the metal burn the ligands of Ru, Rh or Ir, and none confirms the model's growth from a chloride, or of a silicide or an aluminide.", "Against the tabulated enthalpies of 26 whole reactions of 12 precursors (halides, carbonyls and RuO₄), for each molecule of precursor, the mean absolute error was 1.57 eV (47% of the mean size) in rev-vdW-DF2, 1.59 (47%) in r²SCAN+rVV10, 1.94 (57%) in optB88-vdW and 1.76 (52%) in RPBE. Every one was too far uphill in every method, so the methods' spread doesn't show this error. VASP repeated three of them in all but RPBE, and was a further 0.05 to 0.36 eV uphill (2% to 13% of the error). In rev-vdW-DF2, 93 differences between them of over 0.3 eV (5.1 on average) were 15% off, and 95% had the right sign. So rev-vdW-DF2 missed our pass mark (0.5 eV and 15%). For 3 that burn two precursors' ligands, the mean absolute error was 5.53 eV (8.9% of the mean size) in rev-vdW-DF2, 4.46 (7.1%) in r²SCAN+rVV10, 5.67 (9.1%) in optB88-vdW and 4.88 (7.8%) in RPBE. So rev-vdW-DF2 missed our pass mark (the same).", "Against 15 barriers of small molecules on Ru, Rh, Ir and NiAl, derived from measurements (three are those of functionals that match molecular beams, one of them RPBE), the mean absolute error was 0.41 eV (46% of the mean size) in rev-vdW-DF2, 0.50 (55%) in r²SCAN+rVV10, 0.35 (39%) in optB88-vdW and 0.16 (18%) in RPBE. On average rev-vdW-DF2 put the 7 from the gas 0.56 eV (77%) too low, the 5 splittings on the surface 0.29 eV (31%) too low and the 3 recombinations 0.28 eV (22%) too high. In rev-vdW-DF2, 29 differences between them of over 0.2 eV (0.87 on average) were 58% off, and 86% had the right sign. So rev-vdW-DF2 missed our pass mark (0.2 eV and 25%, with differences under 50% off and 85% right in sign). RPBE met it. Trends between faces are barely tested. No measured case had a halogen, a precursor or a large ligand, or was on Mo or a silicide.", "Against 9 binding energies of H, O and small molecules on Ru, Rh and Ir, derived from measurements, the mean absolute error was 0.33 eV (29% of the mean size) in rev-vdW-DF2, 0.49 (43%) in r²SCAN+rVV10, 0.33 (29%) in optB88-vdW and 0.29 (25%) in RPBE. In rev-vdW-DF2, all of them were too strong. RPBE's error is mostly that of NH₃ and two alkanes, which it binds too weakly or not at all. In rev-vdW-DF2, 7 differences between them of over 0.2 eV (0.61 on average) were 25% off, and 100% had the right sign. So rev-vdW-DF2 missed our pass mark (0.2 eV and 25%, with differences under 50% off and 85% right in sign). Trends between faces are barely tested. No measured case had a halogen, a precursor or a large ligand, or was on Mo or a compound."], "this_network": {"fragments": 95, "steps": {"with a saddle": 159, "with no saddle on their lowest proposed path": 1, "with an estimated top": 3, "left out for want of a value": 1}, "layers": 11, "left_out": ["CH3CH* + O* → CH3C* + OH*"]}, "how_steps_are_given": "Each functional's list is the reaction energy and the barrier (electronic, in eV), and log10 of the rate constant per second at 200, 300 and 400 °C. All are for the bare face, and count from reactants that lie apart, so crowding changes them. A rate is the constant times each reactant's coverage, and a landing's is for one site at its dose's pressure. The bonds and the prefactor are rev-vdW-DF2's, and the prefactor goes with the electronic barrier at 300 °C. The lists of fastest steps rank only scissions, chosen transfers and desorption, and not additions or most other reverse steps, which may be faster.", "cycle": {"simulation": "rev-vdW-DF2's at 350 °C", "outcome": "growth; the deposit rises steeply with a longer dose of Ir(EtCp)(CO)2, to several layers", "its last cycle's balance for each Ir atom, to two figures, without traces but with side reactions, which an endless supply of gas can make huge": "Ir(EtCp)(CO)2(g) + 1.8 O2(g) → Ir(s) + 0.84 cyclo[C(CHCH3)CHCHCHCH](g) + 1.3 CO2(g) + 2.1 CO(g) + 0.46 H2(g) + 0.82 H2O(g)", "doubt": "For its gases to leave at 350 °C, the model's crowding has to weaken their binding: cyclo[C(CHCH3)CHCHCHCH]'s by at least 1.1 eV. On a real face they may stay, or react in another way.", "route": "One closed route along that cycle's net flows, for one unit of Ir. Others run beside it, so its net reaction needn't be the balance. On balance this route takes up no H2.", "net": {"reaction": "Ir(EtCp)(CO)2(g) + 1/4 O2(g) → Ir(s) + cyclo[C(CHCH3)CHCHCHCH](g) + 2 CO(g) + 1/2 H2O(g)", "electronic energy, and free energy at 200, 300 and 400 °C with each gas at 1 bar, in eV": {"rev-vdW-DF2": [1.16, -0.65, -1.0, -1.34], "r²SCAN+rVV10": [1.38, -0.43, -0.77, -1.11], "optB88-vdW": [1.09, -0.72, -1.06, -1.4], "RPBE": [1.11, -0.7, -1.04, -1.38]}, "agreement": "The functionals agree on the sign at 300 °C, where they differ by up to 0.29 eV, or 30% of its mean size.", "by_other_methods": {"about": "Enthalpy at 298 K, partly from measurement. The gases and the solid's free atoms are in each method, in Gaussians, with rev-vdW-DF2's vibrations. The atoms condense by their elements' measured enthalpies of sublimation (CRC Handbook, 2000), and a compound forms from its elements in rev-vdW-DF2. It has no spin–orbit coupling, whose lowering of a heavy atom would put deposition further downhill. No rate or simulation uses it. Against the tabulated enthalpies of 12 reductions of gaseous halides and oxides by H₂, the mean absolute error was 0.46 eV (20% of the mean size) in ωB97M-V, 0.55 (23%) in ωB97M(2) and 0.35 (15%) in CCSD(T). So ωB97M-V missed our pass mark (0.5 eV and 15%). On the 26 reactions by which the slabs' methods were checked, the mean absolute error was 0.72 eV (21% of the mean size) in ωB97M-V, 0.85 (25%) in ωB97M(2) and 0.32 (9.4%) in CCSD(T). On the 3 that burn ligands, the mean absolute error was 1.68 eV (2.7% of the mean size) in ωB97M-V, 1.68 (2.7%) in ωB97M(2) and 0.32 (2.1%) in CCSD(T) (on the 1 that gave a value). No scored case had Rh or Ir.", "enthalpy_at_25_°C_eV": {"CCSD(T)": 0.83, "ωB97M-V": 0.67, "ωB97M(2)": 1.52}}}, "doses": [{"dose": "Ir(EtCp)(CO)2", "sum": "Ir(EtCp)(CO)2(g) → Ir(s) + cyclo[C(CHCH3)CHCHCHCH](g) + 2 CO(g) + 1/2 H2(g)", "steps": [{"step": "Ir(EtCp)(CO)2(g) → Ir(EtCp)(CO)2*", "rev-vdW-DF2": [-3.63, 0.0, 3.6, 3.6, 3.6], "r²SCAN+rVV10": [-4.21, 0.0, 3.6, 3.6, 3.6], "optB88-vdW": [-3.58, 0.0, 3.6, 3.6, 3.6], "RPBE": [-1.08, 0.0, 3.6, 3.6, 3.6]}, {"step": "Ir(EtCp)(CO)2* → Ir(EtCp)(CO)* + CO*", "rev-vdW-DF2": [-0.57, 0.19, 10.5, 10.9, 11.3], "r²SCAN+rVV10": [-0.64, 0.17, 10.7, 11.2, 11.4], "optB88-vdW": [-0.61, 0.15, 11.0, 11.3, 11.6], "RPBE": [-1.18, 0.0, 13.0, 13.1, 13.1], "bonds_at_the_saddle": "Ir–C 2.38 Å", "log10_prefactor": 12.6}, {"step": "Ir(EtCp)(CO)* → Ir(EtCp)* + CO*", "rev-vdW-DF2": [-0.27, 0.07, 12.0, 12.1, 12.2], "r²SCAN+rVV10": [-0.31, 0.04, 12.3, 12.3, 12.4], "optB88-vdW": [-0.29, 0.05, 12.1, 12.2, 12.3], "RPBE": [-0.48, 0.05, 12.2, 12.3, 12.3], "bonds_at_the_saddle": "Ir–C 2.48 Å", "log10_prefactor": 12.7}, {"step": "Ir(EtCp)* → Ir(cyclo[C(CHCH3)CHCHCHCH])* + H*", "rev-vdW-DF2": [0.16, 0.78, 5.8, 7.0, 7.9], "r²SCAN+rVV10": [0.04, 0.83, 5.3, 6.6, 7.5], "optB88-vdW": [0.23, 0.81, 5.5, 6.8, 7.7], "RPBE": [0.61, 0.95, 4.0, 5.5, 6.6], "bonds_at_the_saddle": "C–H 1.87 Å", "log10_prefactor": 13.9}, {"step": "Ir(cyclo[C(CHCH3)CHCHCHCH])* → Ir* + cyclo[C(CHCH3)CHCHCHCH]*", "rev-vdW-DF2": [-0.03, 0.7, 2.7, 4.2], "r²SCAN+rVV10": [-0.05, 1.29, -0.6, 1.7, 3.3], "optB88-vdW": [0.04, 0.7, 2.7, 4.2], "RPBE": [0.49, 1.71, -5.0, -2.0, 0.2], "bonds_at_the_saddle": "Ir–C 2.68 Å", "log10_prefactor": 13.0}, {"step": "cyclo[C(CHCH3)CHCHCHCH]* → cyclo[C(CHCH3)CHCHCHCH](g)", "rev-vdW-DF2": [3.68, 3.68, -19.0, -12.3, -7.5], "r²SCAN+rVV10": [4.26, 4.26, -25.1, -17.3, -11.8], "optB88-vdW": [3.48, 3.48, -16.8, -10.5, -6.0], "RPBE": [1.67, 1.67, 2.4, 5.4, 7.5], "log10_prefactor": 20.1}, {"step": "CO* → CO(g)", "times": "2", "rev-vdW-DF2": [2.18, 2.18, -6.5, -2.7, 0.0], "r²SCAN+rVV10": [2.43, 2.43, -9.2, -4.8, -1.8], "optB88-vdW": [2.13, 2.13, -6.0, -2.3, 0.4], "RPBE": [1.8, 1.8, -2.5, 0.7, 2.9], "log10_prefactor": 16.5}, {"step": "2 H* → H2*", "times": "1/2", "rev-vdW-DF2": [0.96, 1.01, 4.0, 6.0, 7.3], "r²SCAN+rVV10": [1.18, 1.19, 2.2, 4.4, 6.0], "optB88-vdW": [0.88, 0.95, 4.7, 6.5, 7.8], "RPBE": [0.77, 0.93, 4.9, 6.7, 7.9], "bonds_at_the_saddle": "H–H 0.76 Å", "log10_prefactor": 14.9}, {"step": "H2* → H2(g)", "times": "1/2", "rev-vdW-DF2": [0.05, 0.05, 11.1, 11.0, 11.0], "r²SCAN+rVV10": [0.06, 0.06, 11.0, 10.9, 10.9], "optB88-vdW": [0.06, 0.06, 11.0, 10.9, 10.9], "RPBE": [-0.02, 0.0, 11.8, 11.6, 11.5], "log10_prefactor": 11.4}, {"step": "Ir* → Ir(s)", "reaction_energy_eV": {"rev-vdW-DF2": -1.83, "r²SCAN+rVV10": -1.93, "optB88-vdW": -1.73, "RPBE": -1.72}}]}, {"dose": "O2", "sum": "1/4 O2(g) → 1/2 O*", "steps": [{"step": "O2(g) → O2*", "times": "1/4", "rev-vdW-DF2": [-1.59, 0.0, 5.2, 5.1, 5.1], "r²SCAN+rVV10": [-1.55, 0.0, 5.2, 5.1, 5.1], "optB88-vdW": [-1.61, 0.0, 5.2, 5.1, 5.1], "RPBE": [-0.87, 0.0, 5.2, 5.1, 5.1]}, {"step": "O2* → 2 O*", "times": "1/4", "rev-vdW-DF2": [-2.37, 0.13, 11.9, 12.1, 12.3], "r²SCAN+rVV10": [-2.57, 0.22, 10.9, 11.3, 11.6], "optB88-vdW": [-2.37, 0.1, 12.2, 12.4, 12.5], "RPBE": [-2.16, 0.13, 11.8, 12.1, 12.2], "bonds_at_the_saddle": "O–O 1.68 Å", "log10_prefactor": 13.2}]}, {"dose": "H2", "sum": "1/2 H2(g) + 1/2 O* → 1/2 H2O(g)", "steps": [{"step": "H2(g) → H2*", "times": "1/2", "rev-vdW-DF2": [-0.05, 0.0, 5.8, 5.7, 5.7], "r²SCAN+rVV10": [-0.06, 0.0, 5.8, 5.7, 5.7], "optB88-vdW": [-0.06, 0.0, 5.8, 5.7, 5.7], "RPBE": [0.02, 0.02, 5.8, 5.7, 5.7]}, {"step": "H2* → 2 H*", "times": "1/2", "rev-vdW-DF2": [-0.96, 0.06, 10.7, 10.8, 10.9], "r²SCAN+rVV10": [-1.18, 0.0, 11.3, 11.3, 11.3], "optB88-vdW": [-0.88, 0.07, 10.6, 10.7, 10.8], "RPBE": [-0.77, 0.16, 9.6, 9.9, 10.1], "bonds_at_the_saddle": "H–H 0.76 Å", "log10_prefactor": 11.3}, {"step": "H* + O* → OH*", "times": "1/2", "rev-vdW-DF2": [0.26, 1.18, 1.0, 3.1, 4.6], "r²SCAN+rVV10": [0.29, 1.33, -0.6, 1.8, 3.5], "optB88-vdW": [0.25, 1.21, 0.7, 2.9, 4.4], "RPBE": [0.2, 1.1, 3.2, 4.7], "bonds_at_the_saddle": "O–H 1.43 Å", "log10_prefactor": 13.5}, {"step": "OH* + H* → H2O*", "times": "1/2", "rev-vdW-DF2": [-0.23, 0.56, 7.7, 8.6, 9.3], "r²SCAN+rVV10": [-0.18, 0.68, 6.4, 7.5, 8.4], "optB88-vdW": [-0.23, 0.57, 7.5, 8.5, 9.2], "RPBE": [-0.38, 0.49, 8.4, 9.3, 9.8], "bonds_at_the_saddle": "O–H 1.48 Å", "log10_prefactor": 13.6}, {"step": "H2O* → H2O(g)", "times": "1/2", "rev-vdW-DF2": [0.53, 0.53, 10.0, 10.8, 11.3], "r²SCAN+rVV10": [0.7, 0.7, 8.2, 9.3, 10.1], "optB88-vdW": [0.52, 0.52, 10.1, 10.9, 11.4], "RPBE": [0.08, 0.08, 13.0, 13.1, 13.1], "log10_prefactor": 15.5}]}]}, "competing_reactions": {"fastest_steps_of_each_reactant_and_ligand": {"Ir(EtCp)(CO)2*": [{"step": "Ir(EtCp)(CO)2* → Ir(EtCp)(CO)* + CO*", "values": "as above"}, {"step": "Ir(EtCp)(CO)2* → Ir(CO)2* + (EtCp)*", "rev-vdW-DF2": [-0.22, 0.39, 9.1, 9.9, 10.4], "r²SCAN+rVV10": [-0.24, 0.41, 9.0, 9.7, 10.2], "optB88-vdW": [-0.21, 0.43, 8.7, 9.5, 10.0], "RPBE": [-0.48, 0.29, 10.2, 10.7, 11.1], "bonds_at_the_saddle": "Ir–C 2.39 Å", "log10_prefactor": 13.3}, {"step": "Ir(EtCp)(CO)2* → Ir(cyclo[C(CHCH3)CHCHCHCH])(CO)2* + H*", "rev-vdW-DF2": [-0.65, 0.57, 8.7, 9.5, 10.0], "r²SCAN+rVV10": [-0.85, 0.61, 8.2, 9.1, 9.7], "optB88-vdW": [-0.53, 0.59, 8.5, 9.3, 9.9], "RPBE": [-0.44, 0.62, 8.2, 9.0, 9.7], "bonds_at_the_saddle": "C–H 1.59 Å", "log10_prefactor": 14.5}, {"step": "Ir(EtCp)(CO)2* → Ir(EtCp)(CO)2(g)", "rev-vdW-DF2": [3.63, 3.63, -19.4, -12.6, -7.9], "r²SCAN+rVV10": [4.21, 4.21, -25.5, -17.7, -12.2], "optB88-vdW": [3.58, 3.58, -18.7, -12.1, -7.4], "RPBE": [1.08, 1.08, 7.8, 9.8, 11.2], "log10_prefactor": 19.4}], "O2*": [{"step": "O2* → 2 O*", "values": "as above"}, {"step": "O2* → O2(g)", "rev-vdW-DF2": [1.59, 1.59, 0.3, 3.2, 5.1], "r²SCAN+rVV10": [1.55, 1.55, 0.8, 3.6, 5.5], "optB88-vdW": [1.61, 1.61, 0.2, 3.0, 5.0], "RPBE": [0.87, 0.87, 8.0, 9.5, 10.5], "log10_prefactor": 17.2}], "H2*": [{"step": "H2* → H2(g)", "values": "as above"}, {"step": "H2* → 2 H*", "values": "as above"}], "(EtCp)*": [{"step": "(EtCp)* → cyclo[C(CHCH3)CHCHCHCH]* + H*", "rev-vdW-DF2": [-0.56, 0.42, 9.7, 10.3, 10.8], "r²SCAN+rVV10": [-0.69, 0.35, 10.5, 10.9, 11.3], "optB88-vdW": [-0.5, 0.51, 8.7, 9.5, 10.0], "RPBE": [-0.36, 0.56, 8.2, 9.0, 9.7], "bonds_at_the_saddle": "C–H 1.39 Å", "log10_prefactor": 14.0}, {"step": "(EtCp)* + O* → cyclo[C(CHCH3)CHCHCHCH]* + OH*", "rev-vdW-DF2": [-0.3, 1.06, 3.0, 4.8, 6.0], "r²SCAN+rVV10": [-0.4, 1.13, 2.3, 4.2, 5.5], "optB88-vdW": [-0.25, 1.07, 3.0, 4.7, 6.0], "RPBE": [-0.16, 1.02, 3.4, 5.1, 6.3], "bonds_at_the_saddle": "C–H 1.43 Å, H–O 1.15 Å", "log10_prefactor": 14.1}], "CO*": [{"step": "CO* → CO(g)", "values": "as above"}, {"step": "CO* → C* + O*", "rev-vdW-DF2": [1.25, 3.12, -20.5, -14.8, -10.8], "r²SCAN+rVV10": [1.18, 3.24, -21.8, -15.9, -11.8], "optB88-vdW": [1.36, 3.23, -21.7, -15.8, -11.7], "RPBE": [1.66, 3.49, -24.5, -18.1, -13.6], "bonds_at_the_saddle": "C–O 1.82 Å", "log10_prefactor": 12.6}]}, "the_precursor_alone": {"about": "One dose and purge of the precursor on the clean face at 400 °C, in rev-vdW-DF2's simulation.", "gases_given_off_less_taken_up_per_nm2": {"CO(g)": 47, "Ir(EtCp)(CO)2(g)": -23, "cyclo[C(CHCH3)CHCHCHCH](g)": 20, "H2(g)": 19, "C2H2(g)": 0.14}, "left_on_each_nm2": {"CCHCHCCHC*": 2.3, "CCHCHC(C)CHC*": 1.0}, "one_of_its_routes": "Ir(EtCp)(CO)2(g) → Ir(s) + cyclo[C(CHCH3)CHCHCHCH](g) + 2 CO(g) + 1/2 H2(g)", "steps": [{"step": "Ir(EtCp)(CO)2(g) → Ir(EtCp)(CO)2*", "values": "as above"}, {"step": "Ir(EtCp)(CO)2* → Ir(EtCp)(CO)* + CO*", "values": "as above"}, {"step": "Ir(EtCp)(CO)* → Ir(EtCp)* + CO*", "values": "as above"}, {"step": "Ir(EtCp)* → Ir(cyclo[C(CHCH3)CHCHCHCH])* + H*", "values": "as above"}, {"step": "Ir(cyclo[C(CHCH3)CHCHCHCH])* → Ir* + cyclo[C(CHCH3)CHCHCHCH]*", "values": "as above"}, {"step": "cyclo[C(CHCH3)CHCHCHCH]* → cyclo[C(CHCH3)CHCHCHCH](g)", "values": "as above"}, {"step": "CO* → CO(g)", "times": "2", "values": "as above"}, {"step": "2 H* → H2*", "times": "1/2", "values": "as above"}, {"step": "H2* → H2(g)", "times": "1/2", "values": "as above"}, {"step": "Ir* → Ir(s)", "values": "as above"}]}, "by_thermodynamics": {"about": "Each reactant's most favourable overall reaction by itself or with the film, whatever its rate, among the calculated solids and this network's gases, by rev-vdW-DF2's free energy at 300 °C.", "Ir(EtCp)(CO)2": {"reaction": "Ir(EtCp)(CO)2(g) → Ir(s) + 23/4 C(s) + CO2(g) + 9/4 CH4(g)", "electronic energy, and free energy at 200, 300 and 400 °C with each gas at 1 bar, in eV": {"rev-vdW-DF2": [-3.76, -4.97, -5.19, -5.4], "r²SCAN+rVV10": [-3.87, -5.07, -5.3, -5.51], "optB88-vdW": [-3.78, -4.99, -5.21, -5.42], "RPBE": [-2.79, -4.0, -4.22, -4.43]}, "agreement": "The functionals agree on the sign at 300 °C, where they differ by up to 1.08 eV, or 22% of its mean size."}, "O2": {"reaction": "Ir(s) + O2(g) → IrO2(s)", "electronic energy, and free energy at 200, 300 and 400 °C with each gas at 1 bar, in eV": {"rev-vdW-DF2": [-2.81, -1.81, -1.61, -1.41], "r²SCAN+rVV10": [-2.98, -1.98, -1.78, -1.58], "optB88-vdW": [-3.06, -2.06, -1.87, -1.67], "RPBE": [-1.8, -0.8, -0.61, -0.41]}, "agreement": "The functionals agree on the sign at 300 °C, where they differ by up to 1.26 eV, or 86% of its mean size."}, "H2": "none"}, "decomposition_in_the_gas": {"method": "Single points in Gaussian bases in our DFT code, on PBE0-D3(BJ) structures, for the single steps that a search with the learned potential OrbMol-v2 found likeliest. Saddles have transition-state theory's rates, and bonds that break without one a ceiling, from rejoining at every collision. The rates are for 10 Pa of the vapour in 100 Pa of N2, and are forward ones alone, so less is lost where the products rejoin. Surfaces, chains and routes of several steps aren't counted, and can be far faster. Against 5 measured rates of silanes' and aluminium alkyls' eliminations at high pressure, the rates were off by a mean factor of 18.1 in ωB97M-V, 19.8 in PBE0-D3(BJ) and 86.0 in r²SCAN-D4. As free-energy barriers, in ωB97M-V, 8 differences between them of over 0.2 eV (0.68 on average) were 29% off, and 100% had the right sign. So ωB97M-V missed our pass mark (tenfold, with differences under 50% off and 85% right in sign). No transition metal's rate was checked, nor the slowing at low pressure. These rates aren't in the simulation.", "Ir(EtCp)(CO)2": {"fastest_at_400_°C": "Ir(EtCp)(CO)2 → Ir(EtCp)(CO) + CO", "doubts": ["Some of these results are doubtful; see the notes after them."], "log10 of a ceiling on the calculated channels' forward rate per second at 200, 300 and 400 °C": {"ωB97M-V": [-11.0, -5.8, -2.2], "PBE0-D3(BJ)": [-13.9, -8.2, -4.2], "r²SCAN-D4": [-14.0, -8.2, -4.2], "ωB97M(2)": [-13.7, -8.0, -4.0], "CCSD(T)": [-12.3, -6.9, -3.1]}, "notes_on_the_results": {"doubts": ["The fastest channel, Ir(EtCp)(CO)2 → Ir(EtCp)(CO) + CO, needs a change of spin, so its real rate may be lower by many powers of ten."]}}, "O2": {"fastest_at_400_°C": "O2 → 2 O", "log10 of a ceiling on the calculated channels' forward rate per second at 200, 300 and 400 °C": {"ωB97M-V": [-48.3, -38.7, -32.0], "PBE0-D3(BJ)": [-49.1, -39.4, -32.5], "r²SCAN-D4": [-51.4, -41.2, -34.1], "ωB97M(2)": [-47.9, -38.4, -31.7], "CCSD(T)": [-45.8, -36.6, -30.2]}}, "H2": {"fastest_at_400_°C": "H2 → 2 H", "log10 of a ceiling on the calculated channels' forward rate per second at 200, 300 and 400 °C": {"ωB97M-V": [-39.8, -31.6, -25.8], "PBE0-D3(BJ)": [-38.0, -30.1, -24.5], "r²SCAN-D4": [-39.4, -31.3, -25.6], "ωB97M(2)": [-39.8, -31.6, -25.8], "CCSD(T)": [-40.2, -31.9, -26.1]}}}}, "simulated_growth": {"about": "Simulated every 25 °C. Growth is the metal's atoms a nm² in the last cycle, and counts from 0.15. It's unlimited, as in chemical vapour deposition, if it's over 30 or if a dose of the precursor by itself still deposits over a quarter as much after 200 to 1,900 s of it, on the shared steps, which lack any traps or routes that this cycle's add. That deposit may then still be changing, by tenfold or more. What one reactant deposits otherwise is named at about that share, and etching is a net loss of the metal. Such rates assume an endless supply of gas. Self-limited growth needn't be saturated, since the cycle may clear the residues that stop a reactant by itself. A window is where growth is self-limited, the metal's share of the deposit is within 9 at.% of the film's, the precursor doesn't go on depositing with its residues, and no foreign solid is named. One is named only if it's favoured at the end of every dose (in unlimited growth, of the precursor's), among the elements and the incomplete set of compounds, nearly all binary, that were calculated. The face also has to hold over one atom a nm² of each of its foreign elements, even if only in whole ligands, so a solid may be favoured within a window too. Of several, the one that gains most for each of its atoms is named, though another may be more stable. Where the cycles swing, and no solid passes that test in all of them, one that passes it in over half of them is named. Wherever growth passed those tests as self-limited, up to five cycles were also run with the precursor's dose 100 times as long, and likewise with that of any co-reactant with Al or Zn. The precursor's part of a deposit is its metal, and that co-reactant's is all the rest. Unless that part was then under 4.5 atoms a nm², or under 7.5 times the usual growth, whole runs followed with the dose 10 and 100 times as long, and one that swings gives its mean. A rise from one length to the next is steep if each usual dose's length adds over 0.15 atoms a nm², and over a quarter of the usual growth. Growth doesn't count as self-limited where that part passes 45 atoms a nm² (80 for the precursor on a metal, with a co-reactant of Si or B, or with one of Al or Zn where the precursor alone deposits under 0.15) with or after a steep rise, even if it then levels off. Where the hundredfold dose gave under 45, but over 13.5 and over 22.5 times the usual growth, a dose 1,000 times as long was run too, which counts only if its own rise is steep. All those runs start from the clean face, which a longer dose can poison sooner, so a rise can be missed. The amounts are given up to 400 °C, and not for the further runs. All four functionals put every checked deposition from a halide, a carbonyl or RuO4 too far uphill, by about half of its enthalpy's mean size, so a lack of growth, or etching, may be false even where they agree.", "doubt": "At 600 °C in r²SCAN+rVV10 the deposit rises in step with the precursor's dose, though the precursor alone deposits almost nothing. That run has only the shared steps, and may crowd the precursor's own O, N or Si differently, so either result may be false. As the precursor lands, a ligand already lets go of much of its hold on the metal, so its binding includes that, and its first barriers aren't those of the whole molecule. Whether a search finds such a form is partly chance, and can make similar precursors' binding differ by over 2 eV. The precursor's carbon has no sink in the model's main runs, so any that stays shuts the face, and limits the growth by assumption. A lack of deposition by the precursor alone, or a window's upper end, is therefore no sign that it's stable. In the other limit, if its carbon can also become graphite with no barrier, which may be too easy, the precursor alone first goes on depositing at 225 °C in rev-vdW-DF2. Only bare C atoms and chains become graphite, so any other fragments can jam the face, and delay that by over 100 K. IrO2 or IrO3 leaves as fast as its vapour pressure in the model allows at 325 to 650 °C in rev-vdW-DF2; 500 to 650 °C in r²SCAN+rVV10; 350 to 650 °C in optB88-vdW. That rate is an upper bound, and the pressure can be several powers of ten off, so any etching, onset or end of growth there is unsure. At 300 °C in r²SCAN+rVV10 the cycles don't settle, but swing, and their mean is given. Such swings need the model's uniform layer, and may not be real. Up to 400 °C the film is etched as IrO3 in only some functionals (50 to 400 °C in RPBE), so that may be their error. At 50 °C that gas's vapour pressure is about 1e-21 Pa in rev-vdW-DF2, 1e-30 Pa in r²SCAN+rVV10, 1e-22 Pa in optB88-vdW and 1e2 Pa in RPBE. Whether rev-vdW-DF2 has a window rests on which adsorbates are assumed to crowd each other.", "rev-vdW-DF2": {"outcomes": {"50 to 75 °C": "no growth of Ir", "100 to 175 °C": "no growth of Ir, with solid C favoured", "200 to 275 °C": "self-limited growth, with solid C favoured", "300 °C": "self-limited growth", "325 to 400 °C": "growth; the deposit rises steeply with a longer dose of Ir(EtCp)(CO)2, to several layers", "425 to 650 °C": "etching"}, "°C": [100, 150, 200, 250, 300, 350, 400], "Ir in a cycle": [0, 0.019, 0.29, 2.8, 9.7, 15, 16], "Ir from the precursor alone, with no sink for its carbon": [0, 0.0062, 0.027, 0.28, 0.052, 0, 0], "Ir from the precursor alone, if its residues can form solids, and its carbon graphite, with no barrier": [0, 0.0062, 0.029, 0.74, 1.4, 2.1, 43], "atoms a nm² in a cycle with longer doses of Ir(EtCp)(CO)2": {"200 °C": {"times as long": [1, 10, 100], "Ir": [0.29, 1.3, 6.1]}, "225 °C": {"times as long": [1, 10, 100], "Ir": [1.1, 5.4, 20]}, "250 °C, where a longer dose's amounts are still changing": {"times as long": [1, 10, 100], "Ir": [2.8, 13, 30]}, "275 °C, where a longer dose's amounts are still changing": {"times as long": [1, 10, 100], "Ir": [1.4, 5.8, 7.8]}, "300 °C": {"times as long": [1, 10, 100], "Ir": [9.7, 11, 220]}, "325 °C": {"times as long": [1, 10, 100], "Ir": [14, 57, 300]}, "350 °C": {"times as long": [1, 10, 100], "Ir": [15, 76, 250]}, "375 °C": {"times as long": [1, 10, 100], "Ir": [18, 74, 210]}, "400 °C": {"times as long": [1, 10, 100], "Ir": [16, 60, 180]}}, "still_changing_in_the_last_cycle": "150 and 250 to 275 °C", "earlier_cycles_that_did_grow_where_the_last_doesn't,_if_ten_or_more": {"175 °C": 12}, "where_the_layer_swings_from_cycle_to_cycle_so_that_the_last_ones'_mean_is_given": "300 °C", "C left in broken ligands by its first dose": [13, 20, 20, 20, 20, 20, 21], "at_175_°C_where_the_cycles_give_no_growth": {"left_on_each_nm2": {"CCHCHC(C)CHC*": 2.9}, "most_limiting_step": "cyclo[C(CHCH3)CHCHCHCH]* → cyclo[C(CHCH3)CHCHCHCH](g), in the dose and purge of Ir(EtCp)(CO)2. Its barrier on the bare face is 3.68 eV. Made ten times faster both ways, it raises the growth a few cycles later from 0.057 to 0.12, the most of 14 tried that pile up no residue. Over the last 20 of 200 more cycles the mean growth is 0.19 with that haste, and 0.057 without."}}, "r²SCAN+rVV10": {"outcomes": {"50 to 100 °C": "no growth of Ir", "125 to 275 °C": "no growth of Ir, with solid C favoured", "300 to 550 °C": "self-limited growth", "575 to 600 °C": "growth; the deposit rises steeply with a longer dose of Ir(EtCp)(CO)2, to several layers", "625 to 650 °C": "etching"}, "°C": [100, 150, 200, 250, 300, 350, 400], "Ir in a cycle": [0, 0, 0.0083, 0.093, 1.4, 7.6, 14], "Ir from the precursor alone, with no sink for its carbon": [0.0088, 0, 0, 0.018, 0.029, 0.014, 0], "Ir from the precursor alone, if its residues can form solids, and its carbon graphite, with no barrier": [0.0088, 0, 0, 0.03, 0.16, 8.4, 0.91], "atoms a nm² in a cycle with longer doses of Ir(EtCp)(CO)2": {"325 °C": {"times as long": [1, 10, 100], "Ir": [5.4, 13, 44]}}, "still_changing_in_the_last_cycle": "275 °C", "earlier_cycles_that_did_grow_where_the_last_doesn't,_if_ten_or_more": {"275 °C": 76}, "where_the_layer_swings_from_cycle_to_cycle_so_that_the_last_ones'_mean_is_given": "300 °C", "C left in broken ligands by its first dose": [13, 15, 20, 20, 20, 20, 21], "at_275_°C_where_the_cycles_give_no_growth": {"left_on_each_nm2": {"CCHCHCCHC*": 3.3, "CCHCHC*": 0.36}, "most_limiting_step": "None was confirmed. Making Ir(cyclo[C(CHCH3)CHCHCHCH])* → Ir* + cyclo[C(CHCH3)CHCHCHCH]* ten times faster both ways raises the growth a few cycles later from 0.12 to 0.18, the most of 12 tried that pile up no residue, but that gain fades. Over the last 20 of 200 more cycles the mean growth is 0.12 with that haste, and 0.1 without. No other step was followed so long."}}, "optB88-vdW": {"outcomes": {"50 to 75 °C": "no growth of Ir", "100 to 125 °C": "no growth of Ir, with solid C favoured", "150 to 200 °C": "self-limited growth, with solid C favoured", "225 to 475 °C": "unlimited growth, with solid C favoured", "500 to 650 °C": "etching"}, "°C": [100, 150, 200, 250, 300, 350, 400], "Ir in a cycle": [0.041, 0.53, 3.1, 1.6, 160, 210, 250], "Ir from the precursor alone, with no sink for its carbon": [0.026, 0.037, 0.37, 3.9, 9.9, 0, 0], "Ir from the precursor alone, if its residues can form solids, and its carbon graphite, with no barrier": [0.026, 0.037, 0.37, 4.9, 18, 210, 350], "atoms a nm² in a cycle with longer doses of Ir(EtCp)(CO)2": {"150 °C, where a longer dose's amounts are still changing": {"times as long": [1, 10, 100], "Ir": [0.53, 1.4, 2.8]}, "200 °C": {"times as long": [1, 10, 100], "Ir": [3.1, 8.7, 59]}}, "still_changing_in_the_last_cycle": "50 to 125 and 250 °C", "earlier_cycles_that_did_grow_where_the_last_doesn't,_if_ten_or_more": {"75 °C": 39, "100 °C": 16, "125 °C": 87}, "C left in broken ligands by its first dose": [11, 17, 19, 19, 19, 20, 21], "at_125_°C_where_the_cycles_give_no_growth": {"left_on_each_nm2": {"CCHCHC(C)CHC*": 2.8, "O*": 0.81}, "most_limiting_step": "Ir(cyclo[C(CHCH3)CHCHCHCH])(CO)2* → Ir(CO)2* + cyclo[C(CHCH3)CHCHCHCH]*, in the dose and purge of Ir(EtCp)(CO)2. Its barrier on the bare face is 0.65 eV. Made ten times faster both ways, it raises the growth a few cycles later from 0.14 to 0.27, the most of 14 tried that pile up no residue. Over the last 20 of 200 more cycles the mean growth is 0.18 with that haste, and 0.096 without."}}, "RPBE": {"outcomes": {"50 to 300 °C": "etching", "325 to 350 °C": "etching, with solid C favoured", "375 to 650 °C": "etching"}, "°C": [100, 150, 200, 250, 300, 350, 400], "Ir in a cycle": [-40, -280, -1300, -4600, -12000, -26000, -49000], "Ir from the precursor alone, with no sink for its carbon": [0, 0, 0, 0, 0.078, 1.1, 4.4], "Ir from the precursor alone, if its residues can form solids, and its carbon graphite, with no barrier": [0, 0, 0, 0, 0.078, 1.1, 6.2], "C left in broken ligands by its first dose": [0, 0.056, 0.37, 1.6, 5.1, 6.5, 1.2]}, "rev-vdW-DF2, if every adsorbate crowds every other": {"50 °C": "no growth of Ir, with solid IrO2 favoured", "75 to 100 °C": "no growth of Ir, with solid C favoured", "125 to 175 °C": "unlimited growth, with solid C favoured", "200 to 225 °C": "self-limited growth, with solid C favoured", "250 to 275 °C": "unlimited growth, with solid C favoured", "300 °C": "growth, with solid C favoured; the deposit rises steeply with a longer dose of Ir(EtCp)(CO)2, to several layers", "325 to 425 °C": "unlimited growth, with solid C favoured", "450 to 500 °C": "etching, with solid C favoured", "525 to 650 °C": "etching"}}, "one_simulated_cycle": {"about": "Cycle 3 of rev-vdW-DF2's simulation at 350 °C, on each nm². Only the largest amounts are given.", "doses": [{"dose": "Ir(EtCp)(CO)2", "gases_given_off_less_taken_up": {"CO(g)": 31, "Ir(EtCp)(CO)2(g)": -16, "H2(g)": 15, "cyclo[C(CHCH3)CHCHCHCH](g)": 13, "C2H2(g)": 0.012}, "left_after_its_purge": {"CCHCHC(C)CHC*": 2.2, "CCHCHCCHC*": 0.6, "CCHCHCHC*": 0.27}}, {"dose": "O2", "gases_given_off_less_taken_up": {"O2(g)": -27, "CO2(g)": 20, "H2O(g)": 4.6, "IrO3(g)": 0.55}, "left_after_its_purge": {"O*": 7.9}}, {"dose": "H2", "gases_given_off_less_taken_up": {"H2(g)": -7.9, "H2O(g)": 7.9}, "left_after_its_purge": {}}]}, "simulated_window_up_to_400_°C": {"rev-vdW-DF2": "300 °C", "r²SCAN+rVV10": "300 to 400 °C", "optB88-vdW": "none", "RPBE": "none", "agreement": "The functionals disagree on whether there is one.", "rev-vdW-DF2, if every adsorbate crowds every other": "none", "rev-vdW-DF2, if the steps whose tops weren't found have no barrier": "300 °C", "what the precursor's own deposition leaves of each window if its carbon can also become graphite with no barrier": {"rev-vdW-DF2": "300 °C", "r²SCAN+rVV10": "300 to 325 and 400 °C"}, "caveat": "Within rev-vdW-DF2's window, a long dose of the precursor by itself favours solid C. It might go on decomposing on that solid, which the model can't show, so a real window may end far lower.", "solids_within_a_cycle": "At 350 °C rev-vdW-DF2 favours solid C after Ir(EtCp)(CO)2, by 1.00 eV an atom; and IrO2 after O2, by 0.38 eV an atom. The model keeps such atoms on top, for another dose to remove, so a real film may be less pure, or that solid.", "self-limited growth, without the window's other conditions": {"rev-vdW-DF2": "200 to 300 °C", "r²SCAN+rVV10": "300 to 400 °C", "optB88-vdW": "150 to 200 °C", "RPBE": "none"}}}